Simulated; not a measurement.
{"formula": "Ni9GaSn2", "space_group": "P4/mmm", "property": "Mössbauer parameters", "of": {"nucleus": "119Sn"}, "method": {"name": "r²SCAN", "program": "dft", "known_error": "In our tests its isomer shifts missed 27 measured ones by 0.12 mm/s on average, and its splittings were typically a quarter off, and too large for tin(II)."}, "notes": ["The parameters are for atoms at rest. Velocities are for the γ ray of 23.87 keV. The splitting has the sign of eQVzz, for the excited level's tabulated quadrupole moment Q of −132 mb (Stone, IAEA, INDC(NDS)-0833, 2021).", "The hyperfine field rests on the calculated magnetic order, leaves out its orbital and dipolar parts, and isn't given as a value. At Sb in Pd₂MnSb it was 15% too large (Phys. Rev. C 13, OSTI 7362589).", "The isomer shift is against CaSnO₃ or SnO₂, from the density at the nucleus by a straight line that is fitted to the measured shifts of 27 sites. How well it ranks similar crystals hasn't been tested.", "Spin–orbit coupling is left out, which can move the gradients at and beside Sn. In our tests it moved some heavy elements' by next to nothing, and Bi's in Bi₂Se₃ by over half.", "The gradients are those of the magnetic state, whose order, uneven filling of the orbitals or slight distortion can give a site a gradient or an asymmetry that the structure's symmetry forbids.", "The remaining notes are on the crystal's structure and ground state.", "r²SCAN can give a metal moments that are too large, or that the real one lacks, and can choose the wrong order."], "caution": "The crystal's structure or ground state is in some doubt; see the notes after the results.", "values": {"sites": {"Sn": {"isomer_shift_mm_per_s": 1.41, "quadrupole_splitting_mm_per_s": -0.11, "Vzz_1e21_V_per_m2": 1.31, "asymmetry": 0, "Vzz_axis": "along c", "contact_hyperfine_field_T": null}}}, "structure": {"cell": {"a": 3.653, "c": 10.851}, "sites": [["Ni", "1a", 0, 0, 0], ["Ni", "2e", 0, 0.5, 0.5], ["Ni", "2g", 0, 0, 0.3288], ["Ni", "4i", 0, 0.5, 0.1551], ["Ga", "1c", 0.5, 0.5, 0], ["Sn", "2h", 0.5, 0.5, 0.3279]], "relaxed_in": "r²SCAN", "starting_structure": "a calculated one from the Alexandria database"}, "ground_state": {"method": "r²SCAN", "program": "dft", "energy_above_hull_meV_per_atom": 9, "magnetic_order": "antiferromagnetic", "kind_of_order_is_decided_in_this_method": false}, "notes_on_the_results": {"notes": ["At Sn the calculation gives a contact hyperfine field of zero.", "By Löwdin's projections, Sn's valence shell holds 1.47 s and 3.02 p electrons, of which the p orbital along the axis of Vzz holds 1.00 electrons, and the two across it 1.01 each on average. These counts move charge from anions to cations, so they compare only between sites with like neighbours, and to about 0.03 electron. In our tests an imbalance of under 0.2 electron followed the gradient poorly. In a few test crystals an s electron was worth about +3.6 mm/s of shift, and a p electron −0.4.", "The remaining notes are on the crystal's structure and ground state.", "The magnetic order is undecided, since the lowest states are too close to rank with confidence."]}, "run_times": {"this_property": ["r²SCAN single point with electric field gradients, 2 runs (24 atoms, spin-polarised): 46 s (392 k-points) and 77 s (676 k-points) on 16 vCPUs (AMD EPYC).", "r²SCAN single point (24 atoms, 392 k-points, spin-polarised): 89 s on 16 vCPUs (AMD EPYC).", "Together these used 57 vCPU-minutes."]}}